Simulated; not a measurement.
{"formula": "SrGa2H2", "space_group": "P-3m1", "property": "Bader charges", "method": {"name": "r²SCAN, with Bader's analysis of the density", "program": "our DFT code", "known_error": "In our tests on over 100 crystals, our DFT code's and VASP's mean charges of an element differed by 0.01 e in the median, and by about 0.3 e at most, in perchlorates, where our DFT code's match a calculation with all the electrons."}, "notes": ["A Bader charge is not an oxidation state: in a salt it's usually smaller, and in an alloy it also counts how the atoms share the space.", "Our own script averages the atoms' charges, and gives any maximum of the density on a bond between two like atoms of a non-metal or metalloid to those atoms.", "Electrons between the atoms, as in an electride, count as an atom's unless the density has a maximum there."], "structure": {"cell": {"a": 4.375, "c": 4.722}, "sites": [["Sr", "1a", 0, 0, 0], ["Ga", "2d", "1/3", "2/3", 0.4636], ["H", "2d", "1/3", "2/3", 0.1089]], "relaxed_in": "r²SCAN", "starting_structure": "a measured one, of the deuterated compound, from the Crystallography Open Database"}, "values": {"mean_charges_e": {"Sr": 1.48, "Ga": -0.17, "H": -0.57}, "mean_basin_volumes_Å3": {"Sr": 18.5, "Ga": 21.4, "H": 8.5}}, "ground_state": {"method": "r²SCAN", "program": "our DFT code", "energy_above_hull_meV_per_atom": 0, "magnetic_order": "none"}, "run_times": {"this_property": ["Our DFT code, r²SCAN single point with Bader charges (5 atoms, 1,152 k-points): 7 s on 4 vCPUs (AMD EPYC)."]}}